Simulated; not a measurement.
{"formula": "GeAs2O4", "space_group": "P2_1/c", "property": "point defect", "of": {"defect": "Er on Ge's site"}, "method": {"name": "r²SCAN supercell at one k-point, searched from several starting structures in PBEsol, corrected for its size, and set against HSE06's band edges, with the 4f electrons of Er held in the core, as many as Er³⁺ has", "program": "VASP 6.6.1, with our DFT code for the band edges and the permittivity, and pydefect 0.10.1 for the correction", "known_error": "This sort of defect wasn't checked systematically, but donors' levels deeper than 0.1 eV were 0.4 eV from measured ones on average, and anion vacancies' 0.6 eV; any level at which the 4f shell of Er gains or loses an electron is missing, and so is any charge that needs one; formation energies were 0.5 eV off for Schottky and Frenkel pairs, nearly all in halides, and a like calculation of neutral oxygen vacancies was 0.8 eV off."}, "notes": ["Charges from +1 to −1 were calculated, in a supercell of 84 atoms whose images lie 10.5 Å apart. There, at one mean-value k-point, away from Γ, VASP relaxed eleven defect structures with PBEsol, and then, with r²SCAN, the best at each charge that the defect held. A relaxation stops, often at its first step in the second functional, once it is predicted to gain under 4 meV more in the first or 8 meV in the second, and that gain is counted. One that runs out of steps may have up to 50 meV left. The size correction (after Kumagai and Oba) uses a static permittivity of 7.8 to 16.6 by axis.", "The 4f electrons of Er are held in the core, so any band edge, level or trapping that they would bring is left out.", "The remaining notes are on the crystal's structure and ground state.", "The gap in r²SCAN is typically 20 to 30% too narrow, by our tests."], "caution": "Some of these results are doubtful; see the notes after them.", "values": {"host_band_gap_eV": 3.98, "stable_charges": [1, 0, -1], "transition_levels": [{"charges": "+1/0", "above_valence_band_eV": 2.18, "below_conduction_band_eV": 1.8}, {"charges": "0/-1", "above_valence_band_eV": 2.36, "below_conduction_band_eV": 1.62}], "formation_energy_with_fermi_level_at_valence_band_top_eV": {"+1": -0.82, "0": 1.36, "-1": 3.71}, "formation_energy_with_fermi_level_in_mid_gap_eV": 1.17, "growth_for_these_energies": {"favours_the_defect": "most", "chemical_potentials_from_elements_at_0_K_eV": {"Er": -7.49, "Ge": -1.24}, "in_equilibrium_with": ["the phases into which the crystal would decompose, in its place", "elemental As", "solid As₂O₃ from the Materials Project", "solid GeO₂ from the Materials Project", "solid ErAsO₄ from the Materials Project"]}, "unpaired_electrons_outside_4f_shells": {"+1": 0, "0": 1, "-1": 0}, "capture_of_a_carrier": {"charge_before": 0, "captures": "hole", "zero_phonon_line_eV": 2.18, "relaxation_energy_eV": 1.66, "mean_phonon_energy_meV": 34, "huang_rhys_factor": 48.5, "classical_barrier_to_nonradiative_capture_eV": 0.04, "emission_peak_if_radiative_eV": null, "emission_width_at_300_K_eV": null}}, "structure": {"cell": {"a": 6.948, "b": 11.802, "c": 5.835, "beta": 110.27}, "sites": [["Ge", "4e", 0.0034, 0.1766, 0.4376], ["As", "4e", 0.2713, 0.5867, 0.7144], ["As", "4e", 0.3775, 0.1403, -0.0005], ["O", "4e", 0.1661, 0.703, 0.5212], ["O", "4e", 0.1737, 0.2269, 0.8097], ["O", "4e", 0.2173, 0.0172, 0.972], ["O", "4e", 0.4613, 0.1056, 0.7471]], "relaxed_in": "r²SCAN", "starting_structure": "a guess, made by putting other elements into another crystal's structure, and relaxing or resizing it with learned potentials"}, "ground_state": {"method": "r²SCAN", "program": "our DFT code", "energy_above_hull_meV_per_atom": 147, "magnetic_order": "none"}, "notes_on_the_results": {"notes": ["Aligned by the mean electrostatic potential, HSE06's valence-band top lies 0.36 eV below r²SCAN's, and its conduction-band bottom 0.37 eV above r²SCAN's, whose gap is 3.25 eV with the supercell's settings. Unless it is said below, a deep level stays put while those edges move, so its depth changes by that edge's shift.", "At a charge of +1, it has 5 O at 2.12 to 2.43 Å, where Ge had 3 O at 1.91 to 2.17 Å, and lies 0.5 Å off the site, and one O atom has moved 0.9 Å towards the defect's site. At a charge of 0, with one unpaired electron and 65% of the atoms' spin on one As, it has 5 O at 2.10 to 2.30 Å, where Ge had 3 O at 1.91 to 2.17 Å, and lies 0.6 Å off the site, and one O atom has moved 1.2 Å towards the defect's site. At a charge of −1, it has 5 O at 2.10 to 2.30 Å, where Ge had 3 O at 1.91 to 2.17 Å, and lies 0.5 Å off the site, and one O atom has moved 1.5 Å off its site.", "These energies put the crystal 147 meV per atom above its competing phases of other formulas, so it is taken as level with them, which narrows the chemical potentials' range or fixes them.", "At a charge of 0 the defect can capture a hole from the valence-band top, which frees 2.18 eV. The atoms then move, by 7.0 amu^½ Å in mass-weighted distance, and give 1.66 eV to phonons, so the emission peaks at 0.52 eV. Of that relaxation, 0.21 eV is the correction for the cell's size, mostly for the ions' polarisation beyond it. The motion and its forces are only those within the cell. By the forces that set off that motion, the phonons' mean energy is 34 meV, and so the Huang–Rhys factor is 48. That makes the band 0.56 eV wide at half its height in the cold, and 0.74 eV at 300 K. The two states' parabolas cross 0.04 eV up, which is the classical barrier to capture without light. Any error in HSE06's gap passes into these energies. Stiff modes rule the phonons' mean energy, so the Huang–Rhys factor is a lower bound. This isn't the light of a transition within Er's own d or f shells, which wasn't calculated. By these energies so much of what the capture frees goes to phonons that it would hardly give light, so its peak and width are only for information. The hole is taken from its band's edge, though by this method it first traps itself in this crystal, by 0.59 eV, which would lower the zero-phonon line by as much. In our tests in GaN, this method's emission peaks were 0.15 to 0.9 eV too low.", "O₂ is taken as no richer than at 1000 K and 1 bar, and all else is at 0 K. With the Fermi level less than 0.82 eV above the valence-band top, or less than 0.27 eV below the conduction-band bottom, its energy is below zero, so it would form until it had pushed the Fermi level back. No growth is in equilibrium with so unstable a crystal. Its own atoms' chemical potentials are on average 0.15 eV higher than those that are used, and one element's may be many times that, which would shift the formation energies, but not the levels.", "The charge 0 is stable by only 0.09 eV, which is within this method's error, so it may not be stable at all. Only the nearest neighbours are listed, so longer bonds may be left out. HSE06 often makes so wide a gap too narrow, by a few tenths of an eV or, in the widest, by over 2 eV, so levels may lie further from one edge or both than is given, and one just inside the true gap may be missed. The edges' error also passes into the formation energies of charged states, and of those with a shallow or localised carrier."]}, "run_times": {"this_property": ["Our DFT code, r²SCAN single point (28 atoms, 24 k-points): 35 s on 4 vCPUs (Intel Xeon).", "Our DFT code, HSE06 single point with band energies (28 atoms, 12 k-points, bands at 4 k-points): 1.8 min on 16 vCPUs (AMD EPYC).", "Our DFT code, r²SCAN single point with band energies (28 atoms, 48 k-points, bands at 4 k-points): 14 s on 16 vCPUs (Intel Xeon).", "Our DFT code, r²SCAN DFPT Γ-point phonons, permittivity and Born charges with their ground state (28 atoms, 24 k-points, further k-points of its own for the field's response): 50 s on 16 vCPUs (AMD EPYC).", "pydefect, finite-size charge corrections, 12 runs: 2 to 4 s each on 4 vCPUs, summing to 33 s.", "Its runs, timed or not, include those on the perfect crystal, and any on an element, but not those behind its hull of competing phases."]}}